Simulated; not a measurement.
{"formula": "Ru7B3", "space_group": "P6_3mc", "property": "plasma frequency and Fermi velocity", "method": {"name": "r²SCAN", "program": "The DFT code and BoltzTraP2 26.3.1", "known_error": "In our tests on 28 metals, its plasma frequencies missed the measured ones by 13% in the median and were mostly too high, most of all in the magnets Fe and FeSn, at 1.7 and 2.6 times the measured."}, "notes": ["BoltzTraP2 interpolated the bands from 540 irreducible k-points. The sums over the Fermi surface are at 300 K, without spin–orbit coupling. The plasma frequency is Drude's, unscreened. All electrons are taken to have one mean free path λ, which isn't calculated. Correlations that make electrons heavier are left out."], "structure": {"cell": {"a": 7.461, "c": 4.702}, "sites": [["Ru", "2b", "1/3", "2/3", 0], ["Ru", "6c", 0.1215, 0.8785, 0.1711], ["Ru", "6c", 0.457, 0.543, 0.4979], ["B", "6c", 0.1897, 0.8103, 0.7604]], "relaxed_in": "r²SCAN", "starting_structure": "a measured one from the Crystallography Open Database"}, "values": {"plasma_frequency_eV": 2.69, "rms_fermi_velocity_1e5_m_per_s": 1.91, "resistivity_times_mean_free_path_1e-16_ohm_m2": 15.0, "lowest_plasma_frequency_eV": 2.49, "highest_plasma_frequency_eV": 3.06, "resistivity_times_mean_free_path_along_best_axis_1e-16_ohm_m2": 12.1, "resistivity_times_mean_free_path_along_worst_axis_1e-16_ohm_m2": 17.1}, "ground_state": {"method": "r²SCAN", "program": "dft", "energy_above_hull_meV_per_atom": 72, "magnetic_order": "none"}, "notes_on_the_results": {"notes": ["The plasma frequency is 2.49 eV in the ab plane and 3.06 along c, with a root mean square of 2.69.", "The resistivity times λ is 17.1 × 10⁻¹⁶ Ω m² in the ab plane and 12.1 along c, with a harmonic mean of 15.0."]}, "run_times": {"this_property": ["r²SCAN single point with band energies, 7 runs (20 atoms, 243 k-points): from 19 s (bands at 48 k-points) to 1.7 min (bands at 320 k-points) on 16 vCPUs, summing to 7.0 min.", "BoltzTraP2, band interpolation and Boltzmann transport, 4 runs (20 atoms, 12 bands): from 5 s (48 irreducible k-points) to 7 s (540 irreducible k-points) on 4 vCPUs (Intel Xeon), summing to 22 s.", "Together these used 1.9 vCPU-hours."]}}